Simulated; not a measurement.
{"material": "amorphous BNbO₄ on Si", "family": "amorphous insulators on silicon, germanium and other cubic channels", "design": {"channel": "Si", "host": "B", "guest": "Nb", "share": 0.5, "nitrogen": 0}, "what": "one periodic stack of amorphous BNbO₄ and Si(001), with two interfaces", "formula": "Nb20B20O96Si88", "method": "A stack is periodic, with two abrupt interfaces on Si(001), and has no native oxide, interlayer, hydrogen or fixed charge. The insulator has just enough extra anions to take the electrons of the faces' cut bonds. The insulator was melted and quenched between the faces by the learned potential PET-MAD, with every mass set to 25 u, under restraints that keep the channel whole, its back bonds free of anions, the anions apart and the film unpolarised. Then r²SCAN relaxed it for up to about eight steps at one k-point, with the channel's inner planes held, and lined up the two sides by the potentials at their atoms. The insulator's edges are medians over 6 cells of the glass alone, which PET-MAD quenched and r²SCAN relaxed. They are from PBE0 with 1/ε∞ of exact exchange, in one snapshot of PET-MAD's zero-point and 300 K vibrations. The channel's edges are HSE06's at r²SCAN's lattice, with the valence edge raised as spin–orbit coupling raises r²SCAN's. The code is our DFT code, but for the channel's lattice and spin–orbit shift and the glass's ε∞, which are VASP's.", "check_against_measurements": {"summary": "This method failed its check, against internal photoemission from one group on 12 channels and photoemission from seven groups on silicon. Between channels, a change in the insulator's conduction edge over the channel's valence edge was 0.68 eV off (root mean square), where 0.5 was allowed and predicting no change gives 0.70. A change of insulator was 0.69 eV off for electrons, against 0.64, and 0.87 for holes, against 0.92. Without silica, both were about twice as far off as predicting no change. Against internal photoemission, the conduction edges of insulators other than silica lay 0.5 eV too low on silicon, on average, and 0.5 eV too high on germanium. Barriers for holes were 0.7 eV too high on average, and Al₂O₃'s and HfO₂'s on silicon 0.9 to 2.3 eV too high. Nine of the alloy channels weren't compared, SiGe among them. The channel's gap, which the barrier for electrons subtracts, is unchecked, as are the density, the permittivity and the bonds.", "properties": {}}, "caveats": ["The potential feels no long-range field, and it sets where the ions near the interface end up, and so the interface's dipole. Melting eight pairs again in r²SCAN moved their mean barriers by up to 0.7 eV, and the standard errors leave that out.", "A stack has a gap if r²SCAN gives it over 0.3 eV at its one k-point. The others are averaged in, and the mean is unsound if they are the majority.", "By our own rule, a cell is partly crystallised if its cations' strongest Bragg peak is over half a perfect crystal's. Glassy ones have 0.15 to 0.4 of it, and some lie between.", "The hybrid's gaps of these glasses can miss those of real films by about 2 eV either way. Silica's is 9.9 eV against a measured 8.9 (Afanas'ev and Stesmans, 2000)."], "this_stack": {"electron_barrier_ev": 0.216, "hole_barrier_ev": 4.684, "r2scan_gap_at_one_k_point_ev": 0.156}, "mean_of_all_stacks": {"electron_barrier_ev": 0.544, "hole_barrier_ev": 4.355, "percent_with_a_gap": 50.0}, "partly_crystallised": false, "strongest_bragg_peak_of_the_cations": 0.182, "mean_atom_of_the_channel_faces": {"bonds_to_insulator_anions": 2.0, "bonds_to_insulator_cations": 0.0, "bonds_along_the_face": 0.0, "share_with_under_four_bonds": 0.0}, "largest_force_left_ev_angstrom": 0.309, "quench_ps": 13.8, "structure_from_learned_potential": {"lattice_angstrom": [[10.88, 0.0, 0.0], [0.0, 10.88, 0.0], [0.0, 0.0, 34.311]], "sites_fractional": [["Si", 0.0187, 0.0105, 0.3903], ["Si", 0.2171, 0.2223, 0.3958], ["Si", 0.0187, 0.5115, 0.3944], ["Si", 0.2219, 0.7198, 0.3952], ["Si", 0.519, 0.0244, 0.3988], ["Si", 0.7329, 0.2252, 0.401], ["Si", 0.5167, 0.5264, 0.4014], ["Si", 0.7237, 0.7336, 0.3993], ["Si", 0.1231, 0.3705, 0.3547], ["Si", 0.3735, 0.1254, 0.3586], ["Si", 0.1288, 0.8686, 0.3542], ["Si", 0.3765, 0.6229, 0.3578], ["Si", 0.6251, 0.3763, 0.3624], ["Si", 0.8705, 0.1249, 0.3565], ["Si", 0.6198, 0.8752, 0.3586], ["Si", 0.8712, 0.6267, 0.3595], ["Si", 0.9952, 0.2487, 0.3164], ["Si", 0.2544, 0.9989, 0.3171], ["Si", 0.995, 0.7478, 0.3172], ["Si", 0.2523, 0.4977, 0.3173], ["Si", 0.5, 0.2538, 0.3195], ["Si", 0.7476, 0.9967, 0.3177], ["Si", 0.4971, 0.7512, 0.3178], ["Si", 0.7491, 0.4978, 0.3194], ["Si", 0.125, 0.125, 0.2775], ["Si", 0.375, 0.375, 0.2775], ["Si", 0.125, 0.625, 0.2775], ["Si", 0.375, 0.875, 0.2775], ["Si", 0.625, 0.125, 0.2775], ["Si", 0.875, 0.375, 0.2775], ["Si", 0.625, 0.625, 0.2775], ["Si", 0.875, 0.875, 0.2775], ["Si", 0.0, 0.0, 0.2378], ["Si", 0.25, 0.25, 0.2378], ["Si", 0.0, 0.5, 0.2378], ["Si", 0.25, 0.75, 0.2378], ["Si", 0.5, 0.0, 0.2378], ["Si", 0.75, 0.25, 0.2378], ["Si", 0.5, 0.5, 0.2378], ["Si", 0.75, 0.75, 0.2378], ["Si", 0.125, 0.375, 0.1982], ["Si", 0.375, 0.125, 0.1982], ["Si", 0.125, 0.875, 0.1982], ["Si", 0.375, 0.625, 0.1982], ["Si", 0.625, 0.375, 0.1982], ["Si", 0.875, 0.125, 0.1982], ["Si", 0.625, 0.875, 0.1982], ["Si", 0.875, 0.625, 0.1982], ["Si", 0.0, 0.25, 0.1585], ["Si", 0.25, 0.0, 0.1585], ["Si", 0.0, 0.75, 0.1585], ["Si", 0.25, 0.5, 0.1585], ["Si", 0.5, 0.25, 0.1585], ["Si", 0.75, 0.0, 0.1585], ["Si", 0.5, 0.75, 0.1585], ["Si", 0.75, 0.5, 0.1585], ["Si", 0.125, 0.125, 0.1189], ["Si", 0.375, 0.375, 0.1189], ["Si", 0.125, 0.625, 0.1189], ["Si", 0.375, 0.875, 0.1189], ["Si", 0.625, 0.125, 0.1189], ["Si", 0.875, 0.375, 0.1189], ["Si", 0.625, 0.625, 0.1189], ["Si", 0.875, 0.875, 0.1189], ["Si", 0.0046, 0.9935, 0.0807], ["Si", 0.2503, 0.255, 0.0775], ["Si", 0.0019, 0.4965, 0.0799], ["Si", 0.2521, 0.7517, 0.0792], ["Si", 0.4993, 0.0001, 0.078], ["Si", 0.7535, 0.2469, 0.0793], ["Si", 0.5016, 0.4983, 0.0785], ["Si", 0.7507, 0.7489, 0.0802], ["Si", 0.1244, 0.3848, 0.0368], ["Si", 0.3759, 0.1278, 0.0378], ["Si", 0.1252, 0.8701, 0.0391], ["Si", 0.38, 0.6326, 0.0399], ["Si", 0.6326, 0.3732, 0.0397], ["Si", 0.8813, 0.1173, 0.0423], ["Si", 0.6325, 0.8769, 0.0399], ["Si", 0.8756, 0.6186, 0.0424], ["Si", 0.013, 0.23, 0.003], ["Si", 0.2191, 0.0257, 0.0019], ["Si", 0.9836, 0.7495, 0.0017], ["Si", 0.259, 0.5154, 0.9983], ["Si", 0.5293, 0.2322, 0.0008], ["Si", 0.7896, 0.9681, 0.0019], ["Si", 0.532, 0.7307, 0.0016], ["Si", 0.7384, 0.5174, 0.0004], ["O", 0.2627, 0.9525, 0.9628], ["O", 0.9241, 0.279, 0.9677], ["O", 0.217, 0.836, 0.7448], ["O", 0.9845, 0.2567, 0.8889], ["O", 0.0226, 0.5, 0.5633], ["O", 0.1868, 0.8155, 0.665], ["O", 0.305, 0.2986, 0.924], ["B", 0.8558, 0.8983, 0.4471], ["O", 0.1869, 0.3411, 0.7601], ["O", 0.0285, 0.9672, 0.5174], ["O", 0.7836, 0.4865, 0.9558], ["Nb", 0.1641, 0.2727, 0.8927], ["B", 0.9468, 0.2747, 0.6592], ["O", 0.3756, 0.0517, 0.8138], ["O", 0.5456, 0.4254, 0.6542], ["O", 0.6259, 0.1228, 0.411], ["B", 0.7395, 0.129, 0.7997], ["O", 0.1252, 0.6112, 0.4082], ["O", 0.6369, 0.134, 0.9878], ["Nb", 0.5822, 0.3334, 0.7548], ["O", 0.1046, 0.3906, 0.4899], ["Nb", 0.6392, 0.0804, 0.6658], ["Nb", 0.3052, 0.4172, 0.4728], ["O", 0.9734, 0.3544, 0.6309], ["O", 0.5848, 0.4464, 0.7971], ["O", 0.3369, 0.6182, 0.6651], ["Nb", 0.2466, 0.7035, 0.7093], ["O", 0.8691, 0.3613, 0.5178], ["B", 0.6118, 0.5588, 0.8124], ["Nb", 0.0721, 0.4994, 0.7729], ["O", 0.9546, 0.9232, 0.4232], ["O", 0.9267, 0.852, 0.7966], ["O", 0.9232, 0.6836, 0.8382], ["O", 0.2617, 0.2866, 0.4353], ["O", 0.8961, 0.187, 0.5767], ["O", 0.0313, 0.9479, 0.5945], ["B", 0.2169, 0.487, 0.8431], ["Nb", 0.114, 0.618, 0.9188], ["B", 0.9476, 0.7295, 0.8016], ["Nb", 0.2886, 0.9117, 0.7914], ["B", 0.339, 0.9771, 0.9323], ["O", 0.4538, 0.8813, 0.7644], ["O", 0.8022, 0.1293, 0.8343], ["O", 0.603, 0.6625, 0.7884], ["O", 0.6221, 0.6301, 0.4133], ["B", 0.7403, 0.9829, 0.7424], ["O", 0.573, 0.2487, 0.6982], ["B", 0.3815, 0.3354, 0.9527], ["Nb", 0.5609, 0.7637, 0.7469], ["O", 0.5967, 0.2215, 0.6325], ["B", 0.6184, 0.9007, 0.8646], ["O", 0.9853, 0.9625, 0.8727], ["O", 0.9744, 0.6249, 0.4857], ["O", 0.7799, 0.0259, 0.7787], ["O", 0.9802, 0.1505, 0.6546], ["O", 0.7632, 0.012, 0.6295], ["Nb", 0.1425, 0.8887, 0.5501], ["Nb", 0.4845, 0.5568, 0.6855], ["B", 0.6741, 0.0886, 0.9521], ["O", 0.7392, 0.0602, 0.7124], ["O", 0.5212, 0.4841, 0.9166], ["O", 0.7676, 0.4515, 0.5906], ["O", 0.3473, 0.4048, 0.9837], ["O", 0.1177, 0.7763, 0.8956], ["O", 0.4572, 0.974, 0.4393], ["Nb", 0.9175, 0.0646, 0.6115], ["O", 0.9839, 0.4791, 0.8231], ["Nb", 0.3731, 0.8607, 0.4729], ["O", 0.3994, 0.6731, 0.7332], ["O", 0.2313, 0.5997, 0.9595], ["O", 0.2137, 0.3584, 0.8479], ["Nb", 0.914, 0.3761, 0.9207], ["O", 0.1434, 0.9843, 0.8143], ["B", 0.5701, 0.3035, 0.661], ["O", 0.5208, 0.9772, 0.6692], ["O", 0.4796, 0.7609, 0.4901], ["Nb", 0.9023, 0.3828, 0.5781], ["Nb", 0.8671, 0.9621, 0.8357], ["B", 0.9504, 0.5659, 0.8496], ["O", 0.4396, 0.478, 0.4385], ["O", 0.8728, 0.2995, 0.6904], ["O", 0.7412, 0.8749, 0.8593], ["O", 0.6486, 0.5748, 0.8493], ["O", 0.9513, 0.5482, 0.89], ["O", 0.1192, 0.7299, 0.5449], ["Nb", 0.9422, 0.3156, 0.4731], ["Nb", 0.6662, 0.5288, 0.9036], ["O", 0.7397, 0.3829, 0.7376], ["O", 0.7995, 0.2627, 0.4413], ["O", 0.6299, 0.1181, 0.9161], ["O", 0.7015, 0.8643, 0.7414], ["O", 0.7629, 0.0027, 0.9556], ["O", 0.315, 0.9249, 0.8973], ["B", 0.2248, 0.8474, 0.6317], ["O", 0.7717, 0.8107, 0.4375], ["O", 0.9524, 0.4113, 0.7443], ["O", 0.405, 0.2671, 0.7685], ["O", 0.7683, 0.3831, 0.8913], ["O", 0.8473, 0.9657, 0.4806], ["O", 0.6503, 0.2016, 0.7862], ["O", 0.1198, 0.1325, 0.9872], ["O", 0.2518, 0.5746, 0.4934], ["O", 0.6762, 0.6977, 0.9216], ["O", 0.5995, 0.6802, 0.6965], ["B", 0.4651, 0.0522, 0.8409], ["O", 0.2137, 0.5328, 0.8063], ["O", 0.6268, 0.6166, 0.9963], ["O", 0.5074, 0.7858, 0.9576], ["O", 0.4777, 0.4514, 0.7271], ["O", 0.2715, 0.7826, 0.4355], ["O", 0.5564, 0.8612, 0.8962], ["O", 0.978, 0.1465, 0.4833], ["O", 0.1769, 0.1063, 0.8848], ["B", 0.2961, 0.3061, 0.7648], ["O", 0.2117, 0.5596, 0.875], ["Nb", 0.0873, 0.563, 0.5146], ["B", 0.95, 0.0292, 0.4933], ["B", 0.8564, 0.3654, 0.7235], ["O", 0.262, 0.878, 0.5984], ["O", 0.0919, 0.4201, 0.9282], ["O", 0.2785, 0.8102, 0.8324], ["B", 0.5078, 0.1042, 0.9084], ["O", 0.9626, 0.4302, 0.4292], ["O", 0.0093, 0.678, 0.9609], ["O", 0.8882, 0.8602, 0.9937], ["O", 0.4355, 0.0547, 0.9375], ["O", 0.1166, 0.1134, 0.4076], ["O", 0.5632, 0.9713, 0.837], ["O", 0.4609, 0.1295, 0.8723], ["O", 0.492, 0.2795, 0.9572], ["B", 0.5834, 0.7791, 0.9255], ["O", 0.9947, 0.6598, 0.7728], ["Nb", 0.1662, 0.9255, 0.8682], ["O", 0.2788, 0.9233, 0.5171], ["O", 0.3763, 0.3438, 0.5102], ["O", 0.1516, 0.5772, 0.7253]]}, "structure_after_r2scan": {"lattice_angstrom": [[10.88, 0.0, 0.0], [0.0, 10.88, 0.0], [0.0, 0.0, 34.311]], "sites_fractional": [["Si", 0.0193, 0.0118, 0.3891], ["Si", 0.214, 0.2266, 0.3951], ["Si", 0.0178, 0.5171, 0.3924], ["Si", 0.223, 0.7225, 0.3936], ["Si", 0.5194, 0.0271, 0.3968], ["Si", 0.7328, 0.2262, 0.3979], ["Si", 0.5162, 0.5285, 0.4003], ["Si", 0.7219, 0.7365, 0.3982], ["Si", 0.1209, 0.3728, 0.354], ["Si", 0.3721, 0.1295, 0.3586], ["Si", 0.1294, 0.8709, 0.3533], ["Si", 0.3769, 0.6244, 0.3572], ["Si", 0.6245, 0.3787, 0.3618], ["Si", 0.8708, 0.1244, 0.3555], ["Si", 0.6184, 0.8764, 0.3577], ["Si", 0.87, 0.6314, 0.3588], ["Si", 0.9955, 0.2487, 0.3157], ["Si", 0.2556, 0.0008, 0.3167], ["Si", 0.9958, 0.7492, 0.3166], ["Si", 0.2524, 0.4982, 0.3169], ["Si", 0.5004, 0.2547, 0.319], ["Si", 0.7476, 0.9964, 0.317], ["Si", 0.4974, 0.7512, 0.317], ["Si", 0.7496, 0.4993, 0.3189], ["Si", 0.125, 0.125, 0.2775], ["Si", 0.375, 0.375, 0.2775], ["Si", 0.125, 0.625, 0.2775], ["Si", 0.375, 0.875, 0.2775], ["Si", 0.625, 0.125, 0.2775], ["Si", 0.875, 0.375, 0.2775], ["Si", 0.625, 0.625, 0.2775], ["Si", 0.875, 0.875, 0.2775], ["Si", 0.0, 0.0, 0.2378], ["Si", 0.25, 0.25, 0.2378], ["Si", 0.0, 0.5, 0.2378], ["Si", 0.25, 0.75, 0.2378], ["Si", 0.5, 0.0, 0.2378], ["Si", 0.75, 0.25, 0.2378], ["Si", 0.5, 0.5, 0.2378], ["Si", 0.75, 0.75, 0.2378], ["Si", 0.125, 0.375, 0.1982], ["Si", 0.375, 0.125, 0.1982], ["Si", 0.125, 0.875, 0.1982], ["Si", 0.375, 0.625, 0.1982], ["Si", 0.625, 0.375, 0.1982], ["Si", 0.875, 0.125, 0.1982], ["Si", 0.625, 0.875, 0.1982], ["Si", 0.875, 0.625, 0.1982], ["Si", 0.0, 0.25, 0.1585], ["Si", 0.25, 0.0, 0.1585], ["Si", 0.0, 0.75, 0.1585], ["Si", 0.25, 0.5, 0.1585], ["Si", 0.5, 0.25, 0.1585], ["Si", 0.75, 0.0, 0.1585], ["Si", 0.5, 0.75, 0.1585], ["Si", 0.75, 0.5, 0.1585], ["Si", 0.125, 0.125, 0.1189], ["Si", 0.375, 0.375, 0.1189], ["Si", 0.125, 0.625, 0.1189], ["Si", 0.375, 0.875, 0.1189], ["Si", 0.625, 0.125, 0.1189], ["Si", 0.875, 0.375, 0.1189], ["Si", 0.625, 0.625, 0.1189], ["Si", 0.875, 0.875, 0.1189], ["Si", 0.0022, 0.9956, 0.0804], ["Si", 0.2487, 0.2558, 0.0773], ["Si", 0.0005, 0.4975, 0.0796], ["Si", 0.2494, 0.7542, 0.0797], ["Si", 0.4981, 0.0014, 0.0779], ["Si", 0.7514, 0.2481, 0.0792], ["Si", 0.5001, 0.4998, 0.0788], ["Si", 0.7487, 0.7505, 0.0804], ["Si", 0.1217, 0.3846, 0.036], ["Si", 0.372, 0.1275, 0.0371], ["Si", 0.1232, 0.8713, 0.0388], ["Si", 0.3773, 0.636, 0.041], ["Si", 0.6286, 0.3735, 0.0393], ["Si", 0.8775, 0.1189, 0.0414], ["Si", 0.6309, 0.8782, 0.0395], ["Si", 0.8706, 0.6183, 0.0424], ["Si", 0.0103, 0.23, 0.0021], ["Si", 0.2152, 0.0263, 0.001], ["Si", 0.9781, 0.7514, 0.0033], ["Si", 0.2587, 0.5172, 0.9997], ["Si", 0.524, 0.2331, 0.0006], ["Si", 0.788, 0.9681, 0.0015], ["Si", 0.5289, 0.7308, 0.0025], ["Si", 0.7324, 0.5188, 0.0003], ["O", 0.2546, 0.9552, 0.9605], ["O", 0.9235, 0.2789, 0.9657], ["O", 0.241, 0.8378, 0.7457], ["O", 0.9813, 0.2713, 0.8868], ["O", 0.0006, 0.5226, 0.5589], ["O", 0.1938, 0.826, 0.6655], ["O", 0.2987, 0.315, 0.9248], ["B", 0.8565, 0.9023, 0.4453], ["O", 0.1729, 0.3499, 0.7599], ["O", 0.0365, 0.9702, 0.5106], ["O", 0.7771, 0.4872, 0.9551], ["Nb", 0.1592, 0.2884, 0.8935], ["B", 0.9268, 0.3077, 0.6552], ["O", 0.3755, 0.0515, 0.8148], ["O", 0.544, 0.424, 0.6515], ["O", 0.6275, 0.1239, 0.4093], ["B", 0.7182, 0.1257, 0.7971], ["O", 0.1277, 0.6124, 0.4067], ["O", 0.6315, 0.1351, 0.9874], ["Nb", 0.5719, 0.3398, 0.7528], ["O", 0.0963, 0.4055, 0.4891], ["Nb", 0.6519, 0.0813, 0.6651], ["Nb", 0.3002, 0.4259, 0.4712], ["O", 0.931, 0.3905, 0.6269], ["O", 0.5692, 0.4519, 0.7953], ["O", 0.341, 0.6254, 0.6625], ["Nb", 0.2577, 0.7133, 0.7086], ["O", 0.854, 0.3773, 0.5127], ["B", 0.6146, 0.5604, 0.8095], ["Nb", 0.0691, 0.5175, 0.7723], ["O", 0.9578, 0.922, 0.422], ["O", 0.9291, 0.8737, 0.7972], ["O", 0.9359, 0.705, 0.839], ["O", 0.254, 0.2933, 0.435], ["O", 0.8784, 0.2117, 0.5735], ["O", 0.0398, 0.9878, 0.5885], ["B", 0.2117, 0.4979, 0.8434], ["Nb", 0.1087, 0.6231, 0.9213], ["B", 0.9593, 0.752, 0.8024], ["Nb", 0.3342, 0.8908, 0.7928], ["B", 0.3368, 0.9791, 0.9315], ["O", 0.4895, 0.8862, 0.7593], ["O", 0.7885, 0.1347, 0.8303], ["O", 0.6282, 0.657, 0.7825], ["O", 0.6222, 0.6316, 0.4124], ["B", 0.7407, 0.9789, 0.7404], ["O", 0.5738, 0.2521, 0.6971], ["B", 0.381, 0.344, 0.9529], ["Nb", 0.5863, 0.7594, 0.7414], ["O", 0.6063, 0.2219, 0.6319], ["B", 0.612, 0.9043, 0.8669], ["O", 0.9712, 0.9856, 0.8722], ["O", 0.9826, 0.6498, 0.4802], ["O", 0.7451, 0.0127, 0.7794], ["O", 0.973, 0.1879, 0.649], ["O", 0.7739, 0.0208, 0.6284], ["Nb", 0.1471, 0.9029, 0.5465], ["Nb", 0.4879, 0.5601, 0.6811], ["B", 0.6699, 0.0902, 0.9521], ["O", 0.7467, 0.0665, 0.713], ["O", 0.5137, 0.4813, 0.9118], ["O", 0.7404, 0.4853, 0.5798], ["O", 0.3573, 0.4167, 0.984], ["O", 0.1111, 0.7872, 0.9005], ["O", 0.4592, 0.9777, 0.4378], ["Nb", 0.9181, 0.092, 0.607], ["O", 0.978, 0.4987, 0.8216], ["Nb", 0.3779, 0.8621, 0.4705], ["O", 0.4178, 0.6828, 0.7283], ["O", 0.2285, 0.6007, 0.9602], ["O", 0.2103, 0.3692, 0.8482], ["Nb", 0.9057, 0.3831, 0.9207], ["O", 0.1712, 0.9137, 0.8244], ["B", 0.5727, 0.3041, 0.6597], ["O", 0.5369, 0.974, 0.6683], ["O", 0.486, 0.7605, 0.4855], ["Nb", 0.8751, 0.4111, 0.5714], ["Nb", 0.8513, 0.9693, 0.8364], ["B", 0.9505, 0.5835, 0.8497], ["O", 0.4378, 0.4813, 0.4378], ["O", 0.8656, 0.3237, 0.6898], ["O", 0.7333, 0.8728, 0.8604], ["O", 0.6502, 0.5772, 0.8463], ["O", 0.9443, 0.558, 0.8892], ["O", 0.1175, 0.7436, 0.544], ["Nb", 0.9364, 0.3251, 0.4702], ["Nb", 0.6592, 0.5297, 0.9013], ["O", 0.7301, 0.3959, 0.7379], ["O", 0.801, 0.266, 0.438], ["O", 0.6256, 0.1222, 0.9161], ["O", 0.729, 0.8565, 0.7331], ["O", 0.7584, 0.0042, 0.9551], ["O", 0.3137, 0.9285, 0.8957], ["B", 0.2276, 0.8555, 0.6313], ["O", 0.7704, 0.8161, 0.4361], ["O", 0.942, 0.4413, 0.7429], ["O", 0.3919, 0.2753, 0.7651], ["O", 0.7634, 0.3864, 0.8898], ["O", 0.8477, 0.9765, 0.4774], ["O", 0.6351, 0.2027, 0.7825], ["O", 0.1164, 0.1329, 0.9856], ["O", 0.2498, 0.5855, 0.4924], ["O", 0.6643, 0.6962, 0.9207], ["O", 0.6153, 0.6716, 0.6915], ["B", 0.4598, 0.0607, 0.8436], ["O", 0.2102, 0.541, 0.8061], ["O", 0.6208, 0.6162, 0.9942], ["O", 0.4988, 0.7854, 0.9585], ["O", 0.4715, 0.4561, 0.7232], ["O", 0.2715, 0.787, 0.4339], ["O", 0.5476, 0.8634, 0.8976], ["O", 0.9759, 0.1581, 0.4837], ["O", 0.1713, 0.1196, 0.8871], ["B", 0.2827, 0.3148, 0.7631], ["O", 0.2027, 0.5713, 0.8749], ["Nb", 0.0836, 0.579, 0.5112], ["B", 0.952, 0.0376, 0.4898], ["B", 0.8474, 0.3875, 0.7231], ["O", 0.259, 0.8869, 0.5978], ["O", 0.0836, 0.429, 0.9287], ["O", 0.3745, 0.7708, 0.8218], ["B", 0.5022, 0.1138, 0.9096], ["O", 0.9572, 0.4424, 0.4281], ["O", 0.0035, 0.676, 0.9625], ["O", 0.8866, 0.8615, 0.9911], ["O", 0.4314, 0.0573, 0.9377], ["O", 0.114, 0.117, 0.407], ["O", 0.5611, 0.9831, 0.8408], ["O", 0.4525, 0.1417, 0.8737], ["O", 0.4871, 0.2793, 0.9562], ["B", 0.5729, 0.7784, 0.9262], ["O", 0.0064, 0.6839, 0.7732], ["Nb", 0.151, 0.9392, 0.8758], ["O", 0.2885, 0.9253, 0.5163], ["O", 0.3657, 0.3517, 0.5094], ["O", 0.1615, 0.589, 0.7258]]}, "definitions": "The barrier for holes is the channel's valence edge less the insulator's, and that for electrons is the insulator's conduction edge less the channel's. By our own rule, the glass's valence edge passes over one filled level for every 20 anions, which in oxides usually puts it 0.2 to 0.7 eV under the highest, and with nitrogen can put it further. Its conduction edge passes over up to as many empty levels that are spread over fewer than ten atoms.", "run_times": ["r²SCAN and HSE06 on the channel's crystal in our DFT code (8 atoms): 26 s on 16 vCPUs (Intel Xeon).", "melt, quench and vibrations of the glass with PET-MAD, 6 runs (108 atoms): 1,906 to 2,306 s each on 4 vCPUs (AMD EPYC).", "r²SCAN relaxation of the glass in our DFT code, 6 runs (108 atoms): 277 to 721 s each on 16 vCPUs (AMD EPYC, Intel Xeon).", "levels of the glass in our DFT code, once with HSE06 and twice with dielectric-dependent PBE0, 6 runs (108 atoms): 418 to 646 s each on 16 vCPUs (AMD EPYC, Intel Xeon).", "melt and quench of the insulator on the channel with PET-MAD, 10 runs (224 atoms): 628 to 1,388 s each on 16 vCPUs (AMD EPYC, Intel Xeon).", "r²SCAN relaxation of the stack in our DFT code, 10 runs (224 atoms): 188 to 330 s each on 16 vCPUs (Intel Xeon)."]}